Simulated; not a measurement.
{"formula": "C8H5F2N3S", "space_group": "P2_1/c", "property": "electric field gradients and quadrupole couplings", "method": {"name": "r²SCAN+rVV10", "program": "dft", "known_error": "In our tests on 74 crystals, 83 quadrupole couplings of various elements lay typically 10% from the measured ones, and within 25% four times in five, though small ones can be far off."}, "notes": ["The gradients are for atoms at rest. Vzz is the tensor's principal value of largest size. A coupling is the size of eQVzz/h, for the isotope's tabulated quadrupole moment Q (Stone, IAEA, INDC(NDS)-0833, 2021). A site's number counts its element's sites in the structure's order.", "Our tests had no ²H, and no ¹⁴N in a molecule. Where water or a CH₃, NH₃ or NH₄ group turns, a measured coupling is an average, and can be far smaller.", "The remaining notes are on the crystal's structure and ground state.", "In a crystal of molecules, the gap in r²SCAN+rVV10 was typically 35 to 45% narrower than by G₀W₀ in our tests."], "caution": "Some of these results are doubtful; see the notes after them.", "values": {"sites": {"C1": {"Vzz_1e21_V_per_m2": 2.08, "asymmetry": 0.3}, "C2": {"Vzz_1e21_V_per_m2": 3.1, "asymmetry": 0.0}, "C3": {"Vzz_1e21_V_per_m2": -4.03, "asymmetry": 0.95}, "C4": {"Vzz_1e21_V_per_m2": 2.09, "asymmetry": 0.31}, "C5": {"Vzz_1e21_V_per_m2": -0.89, "asymmetry": 0.79}, "C6": {"Vzz_1e21_V_per_m2": -4.11, "asymmetry": 0.95}, "C7": {"Vzz_1e21_V_per_m2": -1.47, "asymmetry": 0.95}, "C8": {"Vzz_1e21_V_per_m2": -1.84, "asymmetry": 0.6}, "H1": {"Vzz_1e21_V_per_m2": 2.89, "asymmetry": 0.07, "isotope": "2H", "quadrupole_coupling_size_MHz": 0.199, "highest_NQR_line_MHz": 0.153}, "H2": {"Vzz_1e21_V_per_m2": 2.89, "asymmetry": 0.05, "isotope": "2H", "quadrupole_coupling_size_MHz": 0.199, "highest_NQR_line_MHz": 0.152}, "H3": {"Vzz_1e21_V_per_m2": 2.88, "asymmetry": 0.07, "isotope": "2H", "quadrupole_coupling_size_MHz": 0.199, "highest_NQR_line_MHz": 0.152}, "H4": {"Vzz_1e21_V_per_m2": 3.47, "asymmetry": 0.17, "isotope": "2H", "quadrupole_coupling_size_MHz": 0.239, "highest_NQR_line_MHz": 0.19}, "H5": {"Vzz_1e21_V_per_m2": 2.83, "asymmetry": 0.22, "isotope": "2H", "quadrupole_coupling_size_MHz": 0.196, "highest_NQR_line_MHz": 0.157}, "N1": {"Vzz_1e21_V_per_m2": -9.03, "asymmetry": 0.37, "Vzz_axis": "at 47° to its shortest bond (to C)", "isotope": "14N", "quadrupole_coupling_size_MHz": 4.46, "highest_NQR_line_MHz": 3.76}, "N2": {"Vzz_1e21_V_per_m2": 7.65, "asymmetry": 0.68, "Vzz_axis": "at 43° to its shortest bond (to C)", "isotope": "14N", "quadrupole_coupling_size_MHz": 3.78, "highest_NQR_line_MHz": 3.48}, "N3": {"Vzz_1e21_V_per_m2": -7.8, "asymmetry": 0.42, "Vzz_axis": "at 85° to the line to its nearest atom, an H", "isotope": "14N", "quadrupole_coupling_size_MHz": 3.86, "highest_NQR_line_MHz": 3.29}, "S": {"Vzz_1e21_V_per_m2": 16.4, "asymmetry": 0.87, "isotope": "33S", "quadrupole_coupling_size_MHz": 27.6, "highest_NQR_line_MHz": 15.4}, "F1": {"Vzz_1e21_V_per_m2": 27.7, "asymmetry": 0.2}, "F2": {"Vzz_1e21_V_per_m2": 27.4, "asymmetry": 0.15}}}, "structure": {"cell": {"a": 8.444, "b": 8.788, "c": 10.799, "beta": 96.93}, "sites": [["C", "4e", 0.0783, 0.2162, 0.1537], ["C", "4e", 0.1063, 0.1564, 0.5834], ["C", "4e", 0.1368, 0.077, 0.1214], ["C", "4e", 0.1892, 0.1699, 0.4804], ["C", "4e", 0.2254, 0.0564, 0.0208], ["C", "4e", 0.2453, 0.1886, 0.9519], ["C", "4e", 0.292, 0.5895, 0.4901], ["C", "4e", 0.3904, 0.6839, 0.9008], ["H", "4e", 0.0129, 0.2236, 0.2336], ["H", "4e", 0.0641, 0.046, 0.6096], ["H", "4e", 0.2136, 0.0733, 0.4236], ["H", "4e", 0.4379, 0.591, 0.7391], ["H", "4e", 0.5038, 0.0166, 0.3752], ["N", "4e", 0.3312, 0.6968, 0.5717], ["N", "4e", 0.3868, 0.6749, 0.023], ["N", "4e", 0.4404, 0.5723, 0.8317], ["S", "4e", 0.3243, 0.6413, 0.3385], ["F", "4e", 0.1036, 0.5447, 0.6892], ["F", "4e", 0.3249, 0.1762, 0.8517]], "relaxed_in": "r²SCAN+rVV10", "starting_structure": "a measured one from the Crystallography Open Database"}, "ground_state": {"method": "r²SCAN+rVV10", "program": "dft", "energy_above_hull_meV_per_atom": 323, "magnetic_order": "none"}, "notes_on_the_results": {"notes": ["By Löwdin's projections, N1's p orbital along the axis of Vzz holds 1.54 electrons, and the two across it 1.11 each on average; N2's p orbital along the axis of Vzz holds 1.00 electrons, and the two across it 1.42 each on average; N3's p orbital along the axis of Vzz holds 1.66 electrons, and the two across it 1.29 each on average. These counts move charge from anions to cations, so they compare only between sites with like neighbours, and to about 0.03 electron. In our tests such counts followed large changes of a gradient, but not always those of about 10%.", "Where the asymmetry is near 1, Vzz's sign and axis say little.", "The remaining notes are on the crystal's structure and ground state.", "Its volume ends 8% smaller and its cell's a ends 7% shorter than in the measured structure from which it began. The calculation leaves out thermal and zero-point expansion."]}, "run_times": {"this_property": ["r²SCAN+rVV10 single point with electric field gradients (76 atoms, 54 k-points): 37 s on 16 vCPUs (Intel Xeon).", "r²SCAN+rVV10 single point (76 atoms, 54 k-points): 73 s on 16 vCPUs (Intel Xeon).", "Together these used 29 vCPU-minutes."]}}